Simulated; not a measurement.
{"formula": "C38H32As2", "space_group": "C2", "property": "spin–orbit splittings at the band edges", "method": {"name": "r²SCAN with spin–orbit coupling", "program": "dft", "known_error": "In our tests on 11 semiconductors with no atom heavier than tellurium, r²SCAN's split-off energies were typically 5% under the measured ones (in Carrier and Wei, arXiv:cond-mat/0403409), while its gaps are usually too narrow, and its spin splittings have had only one test against measurement (Sakano et al., arXiv:1205.3005)."}, "notes": ["The bands, and so the gap, were made self-consistent with spin–orbit coupling, with no atom moved.", "Coordinates of k are in the reciprocal axes of the conventional cell.", "The remaining notes are on the crystal's structure and ground state.", "In a crystal of molecules, the gap in r²SCAN+rVV10 was typically 35 to 45% narrower than by G₀W₀ in our tests."], "structure": {"cell": {"a": 19.639, "b": 6.426, "c": 12.534, "beta": 110.82}, "sites": [["C", "4c", 0.0085, 0, 0.2085], ["C", "4c", 0.0376, 0.1852, 0.2641], ["C", "4c", 0.0495, 0.8751, 0.1635], ["C", "4c", 0.0402, 0.0348, 0.5301], ["C", "4c", 0.0743, 0.1689, 0.6223], ["C", "4c", 0.0822, 0.8956, 0.4948], ["C", "4c", 0.0877, 0.4812, 0.8027], ["C", "4c", 0.1079, 0.244, 0.2739], ["C", "4c", 0.097, 0.4219, 0.914], ["C", "4c", 0.1198, 0.9346, 0.1739], ["C", "4c", 0.1327, 0.6351, 0.7849], ["C", "4c", 0.1491, 0.1189, 0.2293], ["C", "4c", 0.1499, 0.1631, 0.6733], ["C", "4c", 0.1513, 0.5141, 0.0058], ["C", "4c", 0.1579, 0.889, 0.5456], ["C", "4c", 0.1875, 0.7244, 0.8766], ["C", "4c", 0.1911, 0.0259, 0.6351], ["C", "4c", 0.1972, 0.6635, 0.9874], ["C", "4c", 0.2, 0.7358, 0.5034], ["H", "4c", 0.0266, 0.7312, 0.1203], ["H", "4c", 0.046, 0.9518, 0.799], ["H", "4c", 0.055, 0.7902, 0.4249], ["H", "4c", 0.0624, 0.3038, 0.9301], ["H", "4c", 0.1307, 0.3876, 0.3181], ["H", "4c", 0.1248, 0.6867, 0.6988], ["H", "4c", 0.1515, 0.838, 0.1383], ["H", "4c", 0.1574, 0.4667, 0.0919], ["H", "4c", 0.1894, 0.5764, 0.5243], ["H", "4c", 0.1773, 0.2667, 0.7438], ["H", "4c", 0.2042, 0.1635, 0.2384], ["H", "4c", 0.1834, 0.7458, 0.4106], ["H", "4c", 0.2218, 0.8438, 0.8615], ["H", "4c", 0.2403, 0.734, 0.0584], ["H", "4c", 0.2501, 0.0257, 0.6761], ["H", "4c", 0.2585, 0.7619, 0.5401], ["As", "4c", 0.0131, 0.3706, 0.6653]], "relaxed_in": "r²SCAN+rVV10", "starting_structure": "a measured one from the Crystallography Open Database"}, "values": {"r²SCAN_gap_without_the_coupling_eV": 3.7, "r²SCAN_gap_with_the_coupling_eV": 3.7, "valence_top_at": "Γ", "conduction_bottom_at": "zone-boundary point k = (0.5, 0.5, −0.5)", "valence_spin_splitting_meV": 0, "valence_spin_splitting_coefficient_α_eV_Å": "under 0.05", "conduction_spin_splitting_meV": 0, "conduction_spin_splitting_coefficient_α_eV_Å": "under 0.05"}, "ground_state": {"method": "r²SCAN+rVV10", "program": "dft", "energy_above_hull_meV_per_atom": 178, "magnetic_order": "none"}, "notes_on_the_results": {"notes": ["Without the coupling, neither edge is a threefold level that lies clear of the other bands, so no split-off energy is given.", "Spins at the valence edge: the band's two branches lie within 1 meV of each other. Near Γ they have no splitting that is linear in k, or one with a coefficient under 0.05 eV Å. The fit gives about 0.010, which is too small to be resolved here.", "Spins at the conduction edge: the band's two branches lie within 1 meV of each other. Near the zone-boundary point k = (0.5, 0.5, −0.5) they have no splitting that is linear in k, or one with a coefficient under 0.05 eV Å.", "The remaining notes are on the crystal's structure and ground state.", "Its volume ends 6% smaller and its cell's b ends 6% shorter than in the measured structure from which it began. The calculation leaves out thermal and zero-point expansion."]}, "run_times": {"this_property": ["r²SCAN single point, 2 runs (72 atoms): 33 s (16 k-points) and 45 s (60 k-points) on 16 vCPUs (Intel Xeon).", "r²SCAN single point with band energies, 3 runs (72 atoms, 16 k-points): from 30 s (bands at 10 k-points) to 95 s (bands at 54 k-points) on 16 vCPUs (Intel Xeon), summing to 3.0 min.", "r²SCAN+SOC single point with band energies (72 atoms, 16 k-points, with a search for the band edges over many further k-points): 4.7 min on 16 vCPUs (Intel Xeon).", "Together these used 2.4 vCPU-hours."]}}